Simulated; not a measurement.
{"formula": "AlSiSe", "space_group": "R-3m", "property": "Seebeck coefficient against doping and temperature", "of": {"carriers": "holes"}, "method": {"name": "Boltzmann equation at a constant relaxation time, on r²SCAN's bands with spin–orbit coupling and without rVV10", "program": "The DFT code and BoltzTraP2 26.3.1", "known_error": "In our only tests with gaps over 1 eV in r²SCAN, on three oxides and TiCoSb, whose gaps reach 2.2 eV, it fell short of all 14 measured coefficients, typically by a third. Our checks add no k-points between the lines that a note describes, so a value can occasionally be off by several times what they show, above all where many bands cross near an edge, as in a supercell."}, "notes": ["Each mass is that of one parabolic band with as many holes and the same conductivity or Seebeck coefficient.", "The values without an axis are for grains of all orientations side by side.", "While one sign of carrier conducts, the coefficient depends on how the relaxation time changes with energy, and not on its length. The second set of values has scattering in proportion to the density of states, which in doped crystals missed measurements by more, nearly always falling short, and sometimes had the wrong sign.", "Doping only moves the Fermi level in the static crystal's bands, which is crude at 10²¹ per cm³. Phonon drag and polarons are left out, and whether the crystal can be so doped or so heated isn't calculated.", "The remaining notes are on the crystal's structure and ground state.", "The gap in r²SCAN+rVV10 is typically 20 to 30% too narrow, by our tests."], "values": {"net_doping_per_cm3": [1e+18, 1e+19, 1e+20, 1e+21], "seebeck_coefficient_microvolt_per_K": {"300 K": [476, 281, 109, 40], "600 K": [572, 375, 192, 73], "900 K": [637, 440, 250, 100]}, "seebeck_coefficient_with_scattering_by_density_of_states_microvolt_per_K": {"300 K": [434, 240, 73, 25], "600 K": [514, 317, 130, 36], "900 K": [566, 369, 178, 51]}, "seebeck_coefficient_by_axis_microvolt_per_K": {"a": {"300 K": [501, 306, 138, 56], "600 K": [639, 442, 260, 101], "900 K": [710, 514, 320, 134]}, "c": {"300 K": [472, 276, 102, 22], "600 K": [554, 356, 168, 41], "900 K": [603, 406, 213, 57]}}, "conductivity_over_relaxation_time_1e18_per_ohm_m_s": {"300 K": [0.06, 0.59, 5.5, 40], "600 K": [0.053, 0.53, 5.0, 39], "900 K": [0.048, 0.47, 4.6, 37]}, "conductivity_over_relaxation_time_by_axis_1e18_per_ohm_m_s": {"a": {"300 K": [0.014, 0.14, 1.5, 32], "600 K": [0.018, 0.18, 1.9, 32], "900 K": [0.022, 0.22, 2.4, 31]}, "c": {"300 K": [0.15, 1.5, 13, 56], "600 K": [0.12, 1.2, 11, 54], "900 K": [0.098, 0.97, 9.0, 49]}}, "undoped_seebeck_coefficient_microvolt_per_K": {"900 K": 22}, "undoped_seebeck_coefficient_with_scattering_by_density_of_states_microvolt_per_K": {"900 K": 266}, "undoped_seebeck_coefficient_by_axis_microvolt_per_K": {"a": {"900 K": -333}, "c": {"900 K": 362}}, "undoped_conductivity_over_relaxation_time_1e18_per_ohm_m_s": {"900 K": 0.0018}, "undoped_conductivity_over_relaxation_time_by_axis_1e18_per_ohm_m_s": {"a": {"900 K": 0.0013}, "c": {"900 K": 0.0028}}, "undoped_carriers_of_each_sign_per_cm3": {"900 K": 2e+16}, "fermi_level_below_the_valence_band_top_eV": {"300 K": [-0.08, -0.02, 0.08, 0.31], "600 K": [-0.22, -0.1, 0.04, 0.3], "900 K": [-0.38, -0.2, -0.01, 0.28]}, "conductivity_mass_in_electron_masses": {"300 K": [0.47, 0.48, 0.51, 0.7], "600 K": [0.53, 0.53, 0.56, 0.72], "900 K": [0.59, 0.6, 0.62, 0.75]}, "seebeck_mass_in_electron_masses": {"300 K": [0.88, 0.87, 0.86, 1.4], "600 K": [0.92, 0.92, 0.96, 1.3], "900 K": [1.0, 1.0, 1.1, 1.2]}, "highest_power_factor_over_relaxation_time_1e10_W_per_m_K2_s": {"300 K": 7.6, "600 K": 23, "900 K": 40}, "doping_at_that_power_factor_per_cm3": {"300 K": 7e+20, "600 K": 6e+20, "900 K": 6e+20}, "seebeck_coefficient_at_that_power_factor_microvolt_per_K": {"300 K": 52, "600 K": 96, "900 K": 131}, "with_a_coefficient_of_at_least_100_microvolt_per_K": {"highest_power_factor_over_relaxation_time_1e10_W_per_m_K2_s": {"300 K": 6.8, "600 K": 23}, "doping_at_that_power_factor_per_cm3": {"300 K": 6e+19, "600 K": 5e+20}, "seebeck_coefficient_at_that_power_factor_microvolt_per_K": {"300 K": 146, "600 K": 100}}, "gap_of_these_bands_eV": 1.42}, "structure": {"cell": {"a": 3.802, "c": 33.659}, "sites": [["Al", "6c", 0, 0, 0.2508], ["Si", "6c", 0, 0, 0.1787], ["Se", "6c", 0, 0, 0.3831]], "relaxed_in": "r²SCAN+rVV10", "starting_structure": "a calculated one, made by putting other elements into a structure from the Materials Project or the Crystallography Open Database and relaxing it with the learned potential PET-OMat"}, "ground_state": {"method": "r²SCAN+rVV10", "program": "dft", "energy_above_hull_meV_per_atom": 0, "magnetic_order": "none"}, "notes_on_the_results": {"notes": ["The bands have a gap of 1.42 eV, against a gap of 1.43 eV without spin–orbit coupling.", "Within 0.3 eV of their top, the valence bands have maxima at the zone-boundary point k = (0, 0, 1.5) (one valley), at a point near k = (0, 0, 0.58) (2 valleys, 0.17 eV lower), at the zone-boundary point k = (0, 0, 1.5) (one valley, 0.18 eV lower), at Γ (one valley, 0.20 eV lower) and further off at other points. Here k is in the reciprocal axes of the conventional cell. Valleys with a barrier of under 15 meV between them count as one. Where two bands cross, the interpolation can make the crossing look like a valley.", "The sums count the calculated bands' states within 1.2 eV of the band edges, with BoltzTraP2's limit on the Fermi function's argument (fd._FD_XMAX) set to 60. For the second set, our script finds the mean squared velocity at each energy in bins of 0.005 meV, on up to eight randomly shifted k-meshes.", "BoltzTraP2 interpolated the bands from 1,120 k-points that symmetry leaves distinct, and misses further points near the edges by about 1 meV. The crystal's lattice planes lie up to 11.2 Å apart, so each k-point near a band edge was put on a line of 16 across the zone, at right angles to those planes. As a check, the sums were repeated with lines of half as many, and with a Fourier series that is smoother from one line to the next, each time with other random shifts. That changes the given tables of Seebeck coefficients and conductivities by 2% or less, with a coefficient's size taken as at least 86 μV/K and at most 500.", "The undoped values hang on the gap, and the coefficient above all on the assumption that electrons and holes have the same relaxation time. At 900 K they hold only for a perfect crystal, since a real one's defects can outnumber so few carriers. At 300 and 600 K so few carriers cross the gap that they aren't given.", "The highest power factor is sought among the dopings of 10¹⁷ to 10²¹ per cm³ that give the coefficient the carriers' own sign, and leave the Fermi level within 0.5 eV of the gap. At 300 and 600 K its coefficient is under 100 μV/K in size, so the carriers' own conduction of heat would leave a poor thermoelectric."]}, "run_times": {"this_property": ["r²SCAN single point, 2 runs (6 atoms): 5 s (100 k-points) and 7 s (338 k-points) on 4 vCPUs (Intel Xeon).", "r²SCAN single point with band energies, 3 runs (6 atoms, 100 k-points): from 5 s (bands at 11 k-points) to 7 s (bands at 60 k-points) on 4 vCPUs (AMD EPYC), summing to 18 s.", "r²SCAN+SOC single point with band energies, 3 runs (6 atoms, 100 k-points): from 7 s (bands at 104 k-points) to 9 s (bands at 124 k-points) on 16 vCPUs (AMD EPYC), summing to 24 s.", "r²SCAN+SOC single point with band energies, 4 runs (6 atoms, 100 k-points, bands at 224 k-points): 37 to 84 s each on 4 vCPUs (Intel Xeon), summing to 4.2 min.", "BoltzTraP2, band interpolation and Boltzmann transport, 3 runs (6 atoms, 7 bands): from 20 s (568 irreducible k-points) to 25 s (1,120 irreducible k-points) on 4 vCPUs (AMD EPYC), summing to 69 s.", "BoltzTraP2, band interpolation and search for valleys (6 atoms, 7 bands, 230 irreducible k-points): 4 s on 4 vCPUs (AMD EPYC).", "Together these used 30 vCPU-minutes."]}}